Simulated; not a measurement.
{"material": "amorphous SiO₂/largely crystalline HfO₂ with an oxide layer of C, at 10.9×10¹⁴ cations/cm²", "family": "thinner and thicker dipole layers between amorphous silica and largely crystalline hafnia", "design": {"dopant": "C", "codopant": null, "share": 50, "cations": 12}, "added_cations_1e14_per_cm2": {"C": 10.88}, "method": "Learned potentials made this structure. NEP89 quenched the two films, and PET-MAD relaxed them, and then, with every mass set to 25 u, melted the middle of the stack at 5000 K, held it at 3200 K for 4.5 ps, cooled it to 1400 K in 9 ps and then to 100 K, and relaxed it. r²SCAN at 500 eV (PAW, Γ point, dipole correction) then relaxed it for up to 12 steps, towards 0.12 eV/Å. Atoms tagged 0 stayed where the potentials put them, and those tagged 2 moved as one body. The undoped stacks' and crystalline oxides' values were calculated beforehand in the DFT code, with the same PAW files. A threshold shift is the vacuum step of a blank, which is the same stack with a layer of HfO₂, less this stack's. In trials with C alone, at eight cations a cell, no chain of bonds joined the silica to the hafnia in 12 of 16 cells. The shift of such a cell is that of two separate faces with the oxide between them, and not of a bonded gate stack. About half of the carbon was free CO₂. The blank's layer has as many cations as this one. What HSE06 adds to the blank is taken from a blank with eight. No cell was tested for whether bonds still join the silica to the hafnia.", "check_against_measurements": "At this dose the method failed its check. With La, Al and Y, mean shifts from the blank were 0.37 V off, where predicting no shift gives 0.29, though the three came out in the measured order. From the stack with no layer, which wasn't the check's zero, they were 0.20 V off. The measured values were interpolated or scaled from other doses, and the other elements and quantities are unchecked at this one. No measured shift was compared for C.", "limits": "There is no silicon channel, gate metal or fixed charge, and the layer was put at the interface by hand. The potentials have no explicit long-range electrostatics. PET-MAD's energies favour large dipoles more than r²SCAN's do, so it probably exaggerates differences between layers. The slab's free faces can set its gap. The melt's height is fixed by an assumed volume for each oxide, which the added thickness mostly repeats.", "note": "This is one small glass. Its step scatters from glass to glass by 0.6 to 1.2 V, depending on the layer, so only the mean of many is a prediction. A state's shares are as the DFT code divides it among the atoms, and another division would give other shares.", "zero_of_the_shifts": "The blank only adds HfO₂ to HfO₂, which should shift nothing, yet its vacuum step lies 0.41 ± 0.05 V from that of the stack with no layer, for an unknown cause. So the zero of these shifts is unsure by about that much, and those from the blank were mostly more negative than the measured ones.", "left_out_of_the_mean_because": "the gap was under 0.2 eV", "r2SCAN": {"vacuum_step_hafnia_less_silica_eV": -0.763, "slab_gap_eV": 0.075, "highest_filled_state_shares": {"O": 0.95, "Si": 0.0, "Hf": 0.05, "C": 0.0}, "lowest_empty_state_shares": {"O": 0.98, "Si": 0.0, "Hf": 0.02, "C": 0.0}, "threshold_shift_V": -1.121, "largest_force_left_eV_per_angstrom": 3.191, "dopants": {"C": {"effective_coordination_number": 1.9, "oxygen_bond_angstrom": 1.169, "share_of_its_oxygens_on_Si": 0.0, "share_of_its_oxygens_on_Hf": 0.09}}, "Si_O_Si_bridges": 48, "oxygens_on_one_Si": 0, "O_O_bonds": 1}, "structure_from_the_learned_potentials": {"cell_angstrom": [10.5, 10.5, 32.0], "elements": "O O O Si O O O Si Si Si O O O O Si O O O O O O O O O O Si Si O O O Si Si O Si O O Si O O O Si Si Si O Si O O Si O O O O O O O O Si O Si O O Si Si O Si O Si Si O Si O O O Hf O O Hf O O Hf O O O Hf O O Hf Hf Hf O O Hf Hf O O O Hf Hf O O O O O O O Hf O Hf Hf Hf O O O O O O O Hf O O Hf O O Hf O Hf O O O Hf Hf O Hf O O O O O O O O Hf Hf O O C O O O C C C O O O C C O O O O C O O O O C O O C O C O C O O O O C O", "tags": "100111011010110110000010100110101110001000001010011100100010110000110111221221111112122221112211212222122111121212221111221121111111212112222121111111111111111111111111111111111111", "positions_angstrom": [[8.177, 10.493, 11.96], [8.244, 7.063, 5.011], [1.873, 1.411, 6.83], [3.093, 3.87, 11.882], [2.32, 5.26, 12.292], [2.494, 6.347, 9.99], [1.326, 9.439, 7.099], [6.958, 6.524, 10.547], [9.85, 2.675, 9.43], [7.905, 9.722, 8.306], [7.207, 2.607, 12.102], [9.821, 8.393, 6.289], [7.983, 7.697, 11.128], [2.108, 2.69, 12.449], [4.308, 3.884, 6.219], [1.428, 0.261, 11.698], [5.716, 3.328, 9.989], [9.495, 9.501, 8.636], [7.973, 9.884, 5.096], [5.726, 4.216, 5.496], [7.394, 2.097, 5.363], [3.8, 10.243, 7.324], [9.91, 1.878, 12.451], [7.485, 3.846, 7.413], [7.435, 5.965, 9.117], [7.238, 3.66, 5.8], [0.405, 1.994, 6.58], [0.696, 2.486, 10.299], [6.762, 5.224, 11.53], [1.698, 5.361, 7.566], [4.846, 8.266, 11.476], [2.68, 9.256, 7.947], [3.191, 3.823, 10.26], [2.2, 9.513, 11.014], [8.682, 1.797, 10.122], [7.784, 0.582, 7.426], [1.443, 4.853, 6.036], [3.001, 4.612, 5.525], [0.787, 9.531, 17.576], [8.394, 4.509, 5.021], [8.338, 4.94, 8.27], [3.43, 1.327, 7.22], [1.965, 6.646, 8.505], [0.536, 7.417, 8.562], [7.411, 9.25, 11.252], [4.382, 4.26, 7.823], [9.348, 4.211, 9.312], [0.031, 8.687, 7.692], [7.431, 8.528, 7.268], [2.086, 9.659, 9.414], [3.821, 9.469, 11.145], [6.076, 9.045, 12.172], [0.649, 3.451, 5.943], [0.347, 5.81, 5.232], [7.107, 9.734, 9.706], [4.195, 2.248, 6.132], [9.213, 5.822, 5.547], [9.158, 5.789, 7.174], [6.106, 3.712, 11.539], [9.852, 1.128, 5.699], [3.956, 7.159, 12.25], [0.916, 1.815, 11.762], [8.248, 0.815, 5.872], [3.086, 7.684, 7.887], [8.273, 8.459, 5.852], [10.147, 2.132, 7.975], [2.533, 6.704, 11.577], [4.297, 3.354, 9.184], [3.798, 1.894, 8.692], [8.45, 1.588, 11.716], [1.636, 8.094, 11.654], [5.556, 7.345, 10.314], [9.233, 1.094, 24.713], [5.309, 9.93, 25.414], [4.808, 6.215, 22.982], [4.035, 2.788, 26.612], [5.508, 6.251, 25.101], [9.761, 5.975, 22.81], [2.608, 9.644, 22.804], [0.884, 6.304, 21.164], [4.591, 1.007, 13.156], [2.21, 7.962, 20.952], [1.998, 10.493, 14.766], [2.928, 7.813, 26.358], [10.433, 2.43, 22.821], [1.141, 4.464, 24.918], [5.402, 2.718, 25.071], [7.862, 1.051, 26.249], [0.471, 6.46, 24.901], [2.96, 2.74, 15.529], [4.773, 3.869, 20.678], [6.258, 9.831, 21.435], [2.688, 4.467, 26.221], [3.489, 9.768, 26.806], [9.096, 3.98, 24.498], [9.558, 8.02, 24.248], [0.07, 2.662, 25.178], [1.212, 2.503, 21.01], [6.108, 8.199, 25.903], [6.957, 6.038, 26.599], [3.895, 4.371, 24.576], [6.423, 4.436, 24.694], [0.435, 5.997, 14.369], [8.822, 9.572, 26.212], [1.234, 8.408, 25.448], [8.53, 7.57, 22.447], [7.563, 4.388, 21.241], [6.423, 2.714, 21.193], [9.017, 0.909, 22.115], [8.084, 7.672, 25.773], [7.998, 9.586, 22.502], [9.231, 2.721, 26.731], [7.826, 3.386, 15.063], [1.558, 2.797, 26.783], [1.659, 6.222, 26.662], [1.212, 0.805, 25.243], [1.721, 6.792, 23.24], [9.111, 4.066, 22.431], [10.347, 0.981, 20.586], [7.283, 7.018, 24.019], [10.32, 9.901, 24.65], [3.962, 7.841, 24.7], [0.03, 10.102, 22.752], [4.032, 4.345, 22.518], [6.246, 0.108, 26.989], [3.417, 7.742, 22.629], [7.485, 0.931, 20.718], [2.37, 0.741, 20.908], [4.877, 8.251, 20.874], [3.687, 0.893, 22.514], [3.184, 4.907, 19.444], [10.088, 7.968, 21.118], [7.995, 4.364, 26.096], [2.235, 3.236, 19.454], [6.526, 0.989, 24.685], [2.786, 5.412, 21.397], [2.643, 2.728, 22.492], [6.756, 2.803, 26.579], [9.387, 6.097, 26.109], [3.912, 0.991, 24.735], [4.114, 6.079, 26.62], [1.184, 9.648, 21.182], [2.788, 1.187, 26.382], [7.838, 2.412, 22.675], [3.542, 8.277, 17.394], [7.82, 7.724, 15.007], [8.497, 1.712, 16.52], [4.671, 3.763, 12.362], [7.93, 6.606, 15.296], [7.44, 9.519, 19.165], [4.862, 0.589, 14.199], [0.974, 9.532, 18.675], [0.692, 3.14, 15.795], [8.005, 5.861, 18.448], [1.564, 5.972, 19.299], [1.071, 9.808, 14.628], [5.709, 7.259, 20.564], [3.267, 0.703, 17.862], [4.407, 5.202, 17.638], [5.034, 0.866, 21.047], [5.217, 2.638, 22.933], [7.543, 4.811, 18.569], [5.136, 0.166, 15.245], [5.847, 8.4, 17.196], [0.148, 9.125, 14.492], [7.704, 8.838, 14.714], [8.168, 2.551, 15.791], [5.298, 1.762, 18.208], [6.925, 7.514, 21.04], [0.855, 6.358, 15.388], [5.216, 9.74, 23.141], [4.691, 8.338, 17.288], [0.118, 4.306, 21.031], [4.274, 1.24, 18.04], [5.382, 6.311, 19.876], [3.874, 5.157, 16.49], [8.326, 9.581, 18.484], [1.289, 6.72, 16.4], [1.826, 2.936, 15.662], [7.099, 3.735, 18.64]]}, "structure_after_r2SCAN": {"cell_angstrom": [10.5, 10.5, 32.0], "elements": "O O O Si O O O Si Si Si O O O O Si O O O O O O O O O O Si Si O O O Si Si O Si O O Si O O O Si Si Si O Si O O Si O O O O O O O O Si O Si O O Si Si O Si O Si Si O Si O O O Hf O O Hf O O Hf O O O Hf O O Hf Hf Hf O O Hf Hf O O O Hf Hf O O O O O O O Hf O Hf Hf Hf O O O O O O O Hf O O Hf O O Hf O Hf O O O Hf Hf O Hf O O O O O O O O Hf Hf O O C O O O C C C O O O C C O O O O C O O O O C O O C O C O C O O O O C O", "tags": "100111011010110110000010100110101110001000001010011100100010110000110111221221111112122221112211212222122111121212221111221121111111212112222121111111111111111111111111111111111111", "positions_angstrom": [[8.196, 10.488, 11.948], [8.244, 7.063, 5.011], [1.873, 1.411, 6.83], [3.103, 3.875, 11.882], [2.324, 5.268, 12.305], [2.495, 6.352, 9.994], [1.326, 9.439, 7.099], [6.968, 6.521, 10.548], [9.857, 2.681, 9.429], [7.905, 9.722, 8.306], [7.214, 2.603, 12.103], [9.821, 8.393, 6.289], [7.999, 7.693, 11.12], [2.119, 2.695, 12.456], [4.308, 3.884, 6.219], [1.452, 0.274, 11.69], [5.72, 3.314, 9.988], [9.495, 9.501, 8.636], [7.973, 9.884, 5.096], [5.726, 4.216, 5.496], [7.394, 2.097, 5.363], [3.8, 10.243, 7.324], [9.922, 1.859, 12.451], [7.485, 3.846, 7.413], [7.433, 5.964, 9.115], [7.238, 3.66, 5.8], [0.405, 1.994, 6.58], [0.702, 2.5, 10.307], [6.747, 5.221, 11.522], [1.698, 5.361, 7.566], [4.868, 8.268, 11.489], [2.68, 9.256, 7.947], [3.204, 3.836, 10.263], [2.225, 9.52, 11.024], [8.696, 1.801, 10.128], [7.784, 0.582, 7.426], [1.443, 4.853, 6.036], [3.001, 4.612, 5.525], [0.114, 9.03, 17.986], [8.394, 4.509, 5.021], [8.338, 4.94, 8.27], [3.43, 1.327, 7.22], [1.965, 6.646, 8.505], [0.536, 7.417, 8.562], [7.427, 9.245, 11.244], [4.382, 4.26, 7.823], [9.353, 4.215, 9.309], [0.031, 8.687, 7.692], [7.431, 8.528, 7.268], [2.113, 9.654, 9.425], [3.845, 9.479, 11.179], [6.108, 9.028, 12.188], [0.649, 3.451, 5.943], [0.347, 5.81, 5.232], [7.103, 9.731, 9.705], [4.195, 2.248, 6.132], [9.213, 5.822, 5.547], [9.158, 5.789, 7.174], [6.114, 3.705, 11.534], [9.852, 1.128, 5.699], [3.977, 7.152, 12.252], [0.923, 1.82, 11.763], [8.248, 0.815, 5.872], [3.086, 7.684, 7.887], [8.273, 8.459, 5.852], [10.147, 2.132, 7.975], [2.553, 6.708, 11.577], [4.304, 3.351, 9.182], [3.798, 1.894, 8.692], [8.462, 1.587, 11.718], [1.664, 8.101, 11.672], [5.567, 7.35, 10.32], [9.257, 0.901, 24.936], [5.333, 9.738, 25.636], [4.817, 6.004, 23.187], [4.059, 2.595, 26.834], [5.532, 6.059, 25.324], [9.775, 5.777, 23.013], [2.635, 9.424, 23.002], [0.906, 6.078, 21.453], [4.669, 0.917, 13.464], [2.24, 7.721, 21.153], [1.618, 10.253, 14.815], [2.953, 7.621, 26.58], [10.445, 2.241, 23.025], [1.165, 4.271, 25.141], [5.426, 2.525, 25.294], [7.887, 0.859, 26.472], [0.495, 6.268, 25.124], [2.981, 2.566, 15.559], [4.794, 3.654, 20.874], [6.285, 9.622, 21.677], [2.713, 4.274, 26.443], [3.514, 9.576, 27.029], [9.116, 3.789, 24.712], [9.584, 7.825, 24.469], [0.094, 2.47, 25.4], [1.231, 2.285, 21.244], [6.132, 8.007, 26.125], [6.981, 5.846, 26.821], [3.919, 4.178, 24.798], [6.447, 4.244, 24.917], [-1.09, 4.929, 13.062], [8.847, 9.38, 26.434], [1.258, 8.216, 25.671], [8.564, 7.396, 22.686], [7.587, 4.156, 21.424], [6.447, 2.471, 21.415], [9.039, 0.697, 22.331], [8.108, 7.48, 25.995], [8.02, 9.398, 22.758], [9.255, 2.528, 26.953], [8.006, 2.829, 15.748], [1.582, 2.604, 27.006], [1.683, 6.03, 26.885], [1.237, 0.612, 25.465], [1.742, 6.586, 23.437], [9.123, 3.867, 22.647], [10.37, 0.769, 20.807], [7.303, 6.824, 24.223], [10.344, 9.709, 24.872], [3.986, 7.648, 24.922], [0.062, 9.908, 22.974], [4.054, 4.132, 22.751], [6.27, -0.084, 27.211], [3.467, 7.542, 22.858], [7.52, 0.682, 20.932], [2.389, 0.534, 21.126], [4.906, 8.001, 21.158], [3.712, 0.688, 22.732], [3.256, 4.585, 19.666], [10.139, 7.768, 21.362], [8.019, 4.172, 26.319], [2.169, 2.992, 19.631], [6.55, 0.797, 24.907], [2.754, 5.102, 21.608], [2.67, 2.507, 22.713], [6.78, 2.611, 26.802], [9.411, 5.904, 26.331], [3.936, 0.799, 24.958], [4.138, 5.887, 26.843], [1.21, 9.434, 21.404], [2.812, 0.995, 26.604], [7.855, 2.202, 22.883], [2.66, 7.942, 16.475], [7.616, 8.337, 15.186], [9.05, 1.029, 16.804], [4.678, 3.743, 12.364], [7.691, 7.197, 15.394], [6.785, 9.387, 19.125], [4.845, 0.685, 14.588], [0.632, 9.179, 18.986], [0.663, 2.612, 15.325], [8.29, 5.012, 18.71], [1.695, 5.859, 19.507], [0.783, 9.467, 14.619], [5.789, 7.079, 20.785], [2.878, 0.379, 17.997], [4.234, 5.36, 17.888], [5.059, 0.66, 21.256], [5.238, 2.435, 23.147], [7.707, 4.046, 18.918], [5.022, 0.438, 15.709], [4.943, 8.144, 16.953], [-0.049, 8.685, 14.417], [7.539, 9.478, 14.97], [8.528, 1.923, 16.268], [4.49, 2.025, 18.289], [7.016, 7.435, 21.203], [-0.566, 5.245, 14.045], [5.223, 9.557, 23.362], [3.8, 8.043, 16.711], [0.127, 4.112, 21.236], [3.669, 1.212, 18.156], [5.548, 6.117, 20.092], [3.128, 4.81, 17.406], [7.318, 9.362, 18.106], [-0.032, 5.564, 15.019], [1.821, 2.588, 15.44], [7.131, 3.028, 19.027]]}, "run_times": ["melt and quench of 2 cells with the learned potential PET-MAD, 64 runs (180 atoms): 2,877 to 6,051 s each on 4 vCPUs (AMD EPYC, Intel Xeon).", "r²SCAN relaxation, 117 runs (180 atoms): 285 to 1,718 s each on 16 vCPUs (AMD EPYC, Intel Xeon).", "HSE06 single point, 3 runs (180 atoms): 545 to 676 s each on 16 vCPUs (AMD EPYC).", "r²SCAN relaxation, 4 runs (180 atoms): 902 to 1,943 s each on 16 vCPUs (AMD EPYC, Intel Xeon)."]}